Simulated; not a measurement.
{"formula": "CaAg4P2", "space_group": "R-3m", "property": "optical response and colour of a metal", "method": {"name": "r²SCAN", "program": "dft", "known_error": "In our tests on 21 metals, its reflectance near 633 nm missed the measured one by 4 percentage points in the median, but by 19 to 28 in copper, TiN and AuAl₂, and in an earlier test by 38 in VN."}, "notes": ["The spectrum is that of independent particles, without local fields or spin–orbit coupling. The free electrons' damping isn't calculated, but taken as 0.1 eV. The transitions between bands are smeared by 0.1 eV, and their lifetimes, which would smooth peaks and dips, are left out.", "A reflectance is a flat surface's at normal incidence, and the colour is that of its mirror reflection in daylight. They and ε are means over polarisations. The film is free-standing and has that mean ε, and the sunlight is AM1.5G. The sphere is far smaller than the wavelength, and a value for a range is a mean over photon energy.", "r²SCAN puts the filled d bands of Ag too high, so any transitions from them begin too low, in a true metal by some tenths of an eV."], "caution": "Some of these results are doubtful; see the notes after them.", "values": {"unscreened_plasma_energy_of_free_electrons_eV": null, "polarisation_of_plasmon_and_onset": "none, as they are those of the mean ε", "lowest_plasmon_eV": null, "interband_onset_eV": null, "reflectance_percent": {"450 nm": 42, "550 nm": 48, "633 nm": 49, "650 nm": 49}, "permittivity_at_633_nm": {"ε1": 16, "ε2": 20}, "interband_ε2": {"0.5 eV": 8.3, "0.75 eV": 4.8, "1 eV": 3.9, "1.25 eV": 4.1, "1.5 eV": 5.5, "2 eV": 20, "3 eV": 13, "5 eV": 7.8}, "colour_CIELAB": {"L*": 75, "a*": -2, "b*": 5, "C*": 5}, "sunlight_absorbed_by_an_opaque_piece_percent": 57, "daylight_through_a_10_nm_film_percent": 23, "width_of_hyperbolic_range_eV": 0.0, "absorption_of_a_small_sphere_in_water_um2_per_um3": {"400 to 700 nm": 12, "700 to 1350 nm": 1.6}, "mean_interband_ε2_from_800_to_2500_nm": 4.9}, "structure": {"cell": {"a": 4.437, "c": 23.173}, "sites": [["Ca", "3a", 0, 0, 0], ["Ag", "6c", 0, 0, 0.1457], ["Ag", "6c", 0, 0, 0.4227], ["P", "6c", 0, 0, 0.2591]], "relaxed_in": "r²SCAN", "starting_structure": "a guess, made by putting other elements into a structure that a learned potential had relaxed, and scaling its cell"}, "ground_state": {"method": "r²SCAN", "program": "dft", "energy_above_hull_meV_per_atom": 98, "magnetic_order": "none"}, "notes_on_the_results": {"notes": ["In this method it is a semimetal, whose few free carriers depend on how the Fermi level is smeared. Their plasma energy comes out about 1.4 eV, which is too rough to count as a value, and the plasmon gets none either.", "Up to 8 eV, the mean ε₂ of the transitions between bands has a local peak of 20 at 2.0 eV. It is already over 1 at 0.3 eV, the lowest energy that is looked at, so no onset is given.", "The absorption of a small sphere of it in water has no strong, clear peak between 0.5 and 5 eV, but rises to 63 μm² per μm³ by 5 eV. The sphere's plasmon needs ε₁ near −3.5 and a small ε₂.", "From 4.35 eV to 4.93 eV, ε₁ is negative for one polarisation and positive for another, and that is the widest of several such stretches. But to count as hyperbolic it has to be larger in size than ε₂ in both, and no such range is 0.05 eV wide. Within that stretch it comes nearest at 4.82 eV, where ε is −1.4 + 8.3i across c and 1.6 + 9.3i along c.", "The remaining notes are on the crystal's structure and ground state.", "The crystal's relaxation moved far from the starting structure.", "Another structure of this formula, one built by analogy with a form of CaCu₄P₂, in space group P4_2/mnm, lies 30 meV per atom below the crystal."]}, "run_times": {"this_property": ["r²SCAN single point with independent-particle optics (7 atoms, 500 k-points, 93 bands, k·p interpolation between the k-points): 53 s on 4 vCPUs (Intel Xeon)."]}}